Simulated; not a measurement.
{"title": "Cl₂ breaking the Si–O back bond of (*O)₂SiCl₂, on α-cristobalite SiO₂(101) with 4.9 single silanols per nm² (after 1 HCl)", "sort": "cleavage of a back bond", "process": "chemical etching, by neutral molecules or atoms in a vacuum, with no ions, light or solvent", "equation": "(*O)₂SiCl₂ + Cl₂(g) → (*O)SiCl₃ + *OCl", "notation": "A star marks an atom that is bound to the rest of the solid, a dot a dangling bond, and (g) one molecule or atom in the gas.", "surface": "α-cristobalite SiO₂(101) with 4.9 single silanols per nm². On the reacting Si atom, Cl took the place of OH. The surface had already been through (*O)₃SiCl + HCl(g) → (*O)₂SiCl₂ + *OH. Each earlier step gave the lowest such product that a search found, whatever its barrier.", "molecules": ["Cl₂, chlorine"], "series": [{"series": "A molecule breaks one of a surface atom's bonds (the proton's relay: none; the surface: α-cristobalite SiO₂(101) with 4.9 single silanols per nm²; the site: 1; the bond: to *O (a back bond); the atom's end groups: Cl₂; the atom's bonds to the solid: 2; the earlier steps: 1 × HCl)", "what_changes": "the etchant", "here": "Cl₂"}, {"series": "A molecule breaks one of a surface atom's bonds (the etchant: Cl₂; the proton's relay: none; the atom's end groups: Cl₂; the atom's bonds to the solid: 2; the earlier steps: 1 × HCl; the kind of bond: one to the solid)", "what_changes": "the surface and its site, and where an atom has unlike bonds the one that breaks", "here": "α-cristobalite SiO₂(101) with 4.9 single silanols per nm²; site 1; (*O)₂SiCl₂; bond to *O (a back bond)"}, {"series": "A molecule breaks one of a surface atom's bonds (the etchant: Cl₂; the proton's relay: none; the surface: α-cristobalite SiO₂(101) with 4.9 single silanols per nm²; the site: 1; the atom's end groups at first: Cl; the kind of bond: one to the solid; the earlier steps' gas: HCl)", "what_changes": "the number of earlier steps on that atom", "here": "1, (*O)₂SiCl₂, bond to *O (a back bond)"}, {"series": "A molecule breaks one of a surface atom's bonds (the etchant: X₂; the proton's relay: none; the surface: α-cristobalite SiO₂(101) with 4.9 single silanols per nm²; the site: 1; the bond: to *O (a back bond); the atom's end groups: X₂; the atom's bonds to the solid: 2; the earlier steps: 1 × HX)", "what_changes": "the halogen X", "here": "Cl"}], "method": {"slab": "The slab was cut from the bulk crystal, with two sheets of tetrahedra. Its lowest layers are held at the bulk's places, and their cut bonds are capped with H. Its top was annealed with the learned potential PET-MAD-S 1.6, and r²SCAN+rVV10 then chose among several forms. For this record DFT relaxed all but the 40 held atoms of the slab's 113 (Si₃₂H₁₆O₆₃Cl₂), in a periodic cell of 12.86 by 12.86 Å at 99° (1.63 nm²) that is 25 Å high. The cell's sides and the held atoms' places were set beforehand, with our DFT code, another plane-wave PAW code.", "dft": "Plane-wave PAW DFT in VASP 6.6.1, with a cutoff of 500 eV, the Γ point alone, Gaussian smearing of 0.01 eV and a dipole correction. Each gas is one molecule in a box, at the same cutoff. The PAW datasets are VASP's Cl_h, H_GW, O_GW_new and Si, whose projectors are applied in real space on slabs. Structures were converged on r²SCAN+rVV10's own forces, to 0.03 eV/Å unless a doubt says otherwise, by our optimiser, in which a learned potential only chooses the next point. Each energy is then a single point from a fresh start, with its total moment held at a whole number. Where a closed shell on a slab had orbitals that polarise easily, or a narrow gap, a start with opposed moments was tried too, and a triplet if that won, if the gap was narrow or, in r²SCAN+rVV10, if one atom had filled and empty levels close together. A molecule with a small gap was tried at other total moments. Other methods began from r²SCAN+rVV10's moments, and on a slab kept an open shell's total. The lowest state is given, and that search can miss a lower one. The values in HSE06-D3(BJ), rev-vdW-DF2 and RPBE are such single points on r²SCAN+rVV10's structures, and not those methods' own minima or saddles. RPBE has no dispersion term, so can put a state that dispersion binds, as it does a large adsorbed molecule, far too high. Short launches in RPBE start each run, seed its spins, and print the charges of r²SCAN+rVV10's orbitals, which they then hold still. Their energies and forces, of which VASP can warn, aren't used. HSE06's exact exchange is on VASP's coarser grid (PRECFOCK = Fast), which by an estimate puts about 1% of such cases off by 0.02 to 0.05 eV, or over 10% of a small value.", "search": "Paths were searched with the potential PET-MAD (PET-MAD-S 1.6, learned from r²SCAN without spin), with D3(BJ) added. From 2 choices of reacting atoms it relaxed 179 poses with the bonds half made, tried to climb from 26 of them to saddles, and drove the bonds from 16 other starts, and found 10 paths, repeats included. 2 of the lowest paths were then tried in DFT. The record gives one that runs downhill from the gas if there is one, and otherwise the lowest, preferring those without side reactions. Each saddle has a negative curvature in DFT, and was followed down on both sides. A lower path, or another reaction altogether, may exist. Any barrier between the gas and the path's start wasn't searched for in DFT. Beside those counts, a second search from 40 new starts, with another learned potential, offered DFT one further path. Paths that begin after some other reaction were refused. That was so for 3 of the first search's tries, so another reaction may come first. The lowest product was also sought by a second search, from new starts.", "clusters": "A value “on a cluster” is the slab's in HSE06-D3(BJ), plus the named method's less HSE06-D3(BJ)'s on H4Cl4O2Si2, which is cut from each structure around the reacting atoms, with H on its 4 cut bonds. A gas is its own cluster. Those runs are PySCF's, all-electron and scalar-relativistic (X2C), with density fitting and no counterpoise correction. The functionals are in x2c-TZVPPall with added diffuse functions, and the VV10 and rVV10 terms are evaluated on densities that were converged without them. CCSD(T) is on restricted Hartree–Fock orbitals in x2c-TZVPPall, with a frozen core, and without the empty natural orbitals that MP2 and HSE06 hardly fill. MP2 adds those orbitals and the step to x2c-QZVPPall with diffuse functions, without extrapolating. Whatever the cluster leaves out, such as most of a molecule's binding by dispersion, stays the hybrid's. As a test of the cut, the change from r²SCAN+rVV10 to HSE06-D3(BJ) in the barrier differs by 0.05 eV between cluster and slab, or 2% of that value. In six steps of deposition, ωB97M-V's values on a cluster lay a mean 0.07 eV (6%) from its values on the whole slab in our DFT code, mostly binding more, and 0.19 eV (25%) for one adsorption.", "zero_point_terms": "They are harmonic, from the vibrations of 8 atoms at and around the reacting bonds, with all the others held. DFT's are from central differences of 0.03 Å, which soften the turning of an X–H, so that a free H₂'s or HF's reads up to about 200i cm⁻¹. "}, "known_errors": ["Where 17 saddles from the same search were set against experiments, mostly for small molecules on silicon and metals, r²SCAN+rVV10's energy from the gas was off by 0.38 eV on average (70% of their mean size), and too low in 16. Against seven measured activation energies of eliminations from silanes, halodisilanes and germanes in the gas, r²SCAN+rVV10 with zero-point terms was off by 0.18 eV on average (8%), and missed our mark on the changes between like reactions (0.28 eV off, or about 100% of their mean size). On those molecules ωB97M-V (7%) and CCSD(T) (5%) met our marks. The highest step of one atom's removal didn't predict the measured activation energies of eight whole etches of Si and SiO₂, and missed our mark. Three of those, all by halogens or their atoms, had a stage for which no path to a stable product was found, and the other five were off by 0.8 eV on average (about 80%). These checks, and any counts of repeated searches, are from calculations in our DFT code, another code. The quickest 26 of 28 steps that were searched afresh in both codes had the same sort of outcome, though in one a search found only a part of the path. Their r²SCAN+rVV10 barriers and other energies differed by a mean 0.018 eV (under 2%), and by at most 0.05 eV but for two reaction energies (0.13 and 0.28 eV), whose searches probably found different products. The other 2 weren't compared.", "In a random 44 steps with a whole barrier, a harder search from another seed moved that by a mean 0.04 eV (3%), and lowered no highest saddle by over 0.05 eV, but in two it found only a barrier 0.3 or 0.5 eV (5 or 48%) higher. Of eight with a partial or stray path, it lowered one by 1.05 eV (75% of those barriers' mean). Of 11 with no barrier, it gave a saddle in one. ", "Energies are electronic ones, extrapolated to no smearing, with no zero-point, thermal or entropy terms and no spin–orbit coupling. They hold for this slab and coverage, and the slab's size wasn't varied for this case.", "A surface that earlier steps prepared may not be in its lowest form. "], "doubts": ["In this step both of the molecule's halves form new bonds. A step in which one atom is taken and the rest escapes as a radical wasn't searched, and may be easier."], "reacting_bonds": {"mechanism_searched": "The reacting Si atom gains Cl, and the O atom from which it parts gains Cl.", "site_and_mechanism": "directly", "bonds_to_form": ["Si81–Cl114", "O78–Cl115"], "bonds_to_break": ["Cl114–Cl115", "Si81–O78"]}, "outcome": "Two saddles were found on the path.", "values": [{"quantity": "barrier", "definition": "The energy of saddle 2 less that of the adsorbed complex. It's the path's largest rise from a minimum to a later saddle. The path itself starts 0.14 eV above the latter, and no barrier between those two was calculated. Each method takes its own largest such value, among the sound states that it calculated, so in HSE06-D3(BJ), RPBE and ωB97M-V on a cluster it's from the adsorbed complex to saddle 1.", "eV": {"r²SCAN+rVV10": 2.87, "CCSD(T) on a cluster": 3.44, "HSE06-D3(BJ)": 3.08, "rev-vdW-DF2": 2.62, "RPBE": 2.7, "ωB97M-V on a cluster": 3.42}, "agreement": "The slab's 3 methods with dispersion span 0.46 eV, or 16% of r²SCAN+rVV10's value.", "zero_point_term_to_add_eV": {"r²SCAN+rVV10": -0.01}}, {"quantity": "saddle's energy from the gas", "definition": "The energy of saddle 2 less that of the reactants apart. It's negative where the saddle lies below the gas's level. Each method takes its own largest such value, among the sound states that it calculated, so in HSE06-D3(BJ), RPBE and ωB97M-V on a cluster it's from the reactants apart to saddle 1.", "eV": {"r²SCAN+rVV10": 2.48, "CCSD(T) on a cluster": 3.09, "HSE06-D3(BJ)": 2.73, "rev-vdW-DF2": 2.27, "RPBE": 2.82, "ωB97M-V on a cluster": 3.08}, "agreement": "The slab's 3 methods with dispersion agree on the sign, and span 0.46 eV, or 19% of r²SCAN+rVV10's value. RPBE, without dispersion, has the same sign as r²SCAN+rVV10.", "zero_point_term_to_add_eV": {"r²SCAN+rVV10": 0.01}}, {"quantity": "reverse barrier", "definition": "The energy of saddle 2 less that of the path's end. It's the largest such rise on the way back from the path's end. Each method takes its own largest such value, among the sound states that it calculated, so in HSE06-D3(BJ), RPBE and ωB97M-V on a cluster it's from the path's end to saddle 1.", "eV": {"r²SCAN+rVV10": 1.27, "CCSD(T) on a cluster": 1.74, "HSE06-D3(BJ)": 1.45, "rev-vdW-DF2": 1.09, "RPBE": 1.05, "ωB97M-V on a cluster": 1.79}, "agreement": "The slab's 3 methods with dispersion span 0.36 eV, or 28% of r²SCAN+rVV10's value.", "zero_point_term_to_add_eV": {"r²SCAN+rVV10": -0.01}}, {"quantity": "largest rise", "definition": "Each method's own largest rise from one state to a later one, between the reactants and the products, among the states that it calculated. In r²SCAN+rVV10 it's from the adsorbed complex to saddle 2.", "eV": {"r²SCAN+rVV10": 2.87, "CCSD(T) on a cluster": 3.44, "HSE06-D3(BJ)": 3.08, "rev-vdW-DF2": 2.62, "RPBE": 2.82, "ωB97M-V on a cluster": 3.42}, "agreement": "The slab's 3 methods with dispersion span 0.46 eV, or 16% of r²SCAN+rVV10's value.", "zero_point_term_to_add_eV": {"r²SCAN+rVV10": -0.01}}, {"quantity": "adsorption energy", "definition": "The energy of the adsorbed complex less that of the reactants apart. It's negative where the gas binds, before it reacts. Only places near the reacting sites were searched.", "eV": {"r²SCAN+rVV10": -0.39, "CCSD(T) on a cluster": -0.35, "HSE06-D3(BJ)": -0.35, "rev-vdW-DF2": -0.36, "RPBE": 0.11, "ωB97M-V on a cluster": -0.34}, "agreement": "The slab's 3 methods with dispersion agree on the sign, and span 0.04 eV, or 10% of r²SCAN+rVV10's value. RPBE, without dispersion, has the opposite sign to r²SCAN+rVV10.", "zero_point_term_to_add_eV": {"r²SCAN+rVV10": 0.02}}, {"quantity": "reaction energy", "definition": "The energy of the path's end less that of the reactants apart. It's negative where the step releases energy. The product is the minimum in which this path ends, and may not be the lowest.", "eV": {"r²SCAN+rVV10": 1.21, "CCSD(T) on a cluster": 1.35, "HSE06-D3(BJ)": 1.28, "rev-vdW-DF2": 1.18, "RPBE": 1.77, "ωB97M-V on a cluster": 1.29}, "agreement": "The slab's 3 methods with dispersion agree on the sign, and span 0.10 eV, or 8% of r²SCAN+rVV10's value. RPBE, without dispersion, has the same sign as r²SCAN+rVV10.", "zero_point_term_to_add_eV": {"r²SCAN+rVV10": 0.02}}], "rate_constants": {"about": "log₁₀ of rates in s⁻¹ over one saddle at one site, by harmonic transition-state theory. Each takes its method's energies, and r²SCAN+rVV10's quantum vibrations of the atoms that the zero-point terms cover, with those under 50 cm⁻¹ raised to that. The spread is that of the methods with dispersion. It isn't the whole error, since tunnelling, other paths, anharmonic motion and the other atoms' entropy are left out. None is given where a barrier is too low for the theory, or from a molecule that the method binds by under 3kT. They haven't been checked against measurements, and aren't rates of growth or etching.", "tables": [{"of": "From the gas over saddle 2. It's for a free site and an ideal gas at 1 Torr, and holds while adsorbed molecules mostly desorb again. None is given where they would mostly fill the site. In RPBE and ωB97M-V on a cluster another of the path's rises is larger, so there the step can be slower than this.", "rates": [{"celsius": 25, "log10_per_second": {"r²SCAN+rVV10": -40.9, "CCSD(T) on a cluster": -51.2, "HSE06-D3(BJ)": -44.7, "rev-vdW-DF2": -37.3, "RPBE": -45.2, "ωB97M-V on a cluster": -50.2}, "spread_in_decades": 13.9}, {"celsius": 250, "log10_per_second": {"r²SCAN+rVV10": -22.6, "CCSD(T) on a cluster": -28.5, "HSE06-D3(BJ)": -24.8, "rev-vdW-DF2": -20.5, "RPBE": -25.1, "ωB97M-V on a cluster": -27.9}, "spread_in_decades": 8.0}, {"celsius": 600, "log10_per_second": {"r²SCAN+rVV10": -12.8, "CCSD(T) on a cluster": -16.3, "HSE06-D3(BJ)": -14.0, "rev-vdW-DF2": -11.5, "RPBE": -14.2, "ωB97M-V on a cluster": -15.9}, "spread_in_decades": 4.8}]}, {"of": "From the adsorbed complex over saddle 2. The molecule can desorb instead, so this doesn't rank gases by how readily they react. In ωB97M-V on a cluster another of the path's rises is larger, so there the step can be slower than this.", "rates": [{"celsius": 25, "log10_per_second": {"r²SCAN+rVV10": -36.8, "CCSD(T) on a cluster": -46.5, "HSE06-D3(BJ)": -40.0, "rev-vdW-DF2": -32.7, "RPBE": null, "ωB97M-V on a cluster": -45.4}, "spread_in_decades": 13.8}, {"celsius": 250, "log10_per_second": {"r²SCAN+rVV10": -16.1, "CCSD(T) on a cluster": -21.6, "HSE06-D3(BJ)": -17.9, "rev-vdW-DF2": -13.7, "RPBE": null, "ωB97M-V on a cluster": -21.0}, "spread_in_decades": 7.9}, {"celsius": 600, "log10_per_second": {"r²SCAN+rVV10": -5.1, "CCSD(T) on a cluster": -8.4, "HSE06-D3(BJ)": -6.2, "rev-vdW-DF2": -3.7, "RPBE": null, "ωB97M-V on a cluster": -8.0}, "spread_in_decades": 4.7}]}, {"of": "Backwards from the path's end over saddle 2. In RPBE and ωB97M-V on a cluster another of the path's rises is larger, so there the step can be slower than this.", "rates": [{"celsius": 25, "log10_per_second": {"r²SCAN+rVV10": -9.5, "CCSD(T) on a cluster": -17.4, "HSE06-D3(BJ)": -12.1, "rev-vdW-DF2": -6.3, "RPBE": -4.3, "ωB97M-V on a cluster": -17.4}, "spread_in_decades": 11.1}, {"celsius": 250, "log10_per_second": {"r²SCAN+rVV10": -0.3, "CCSD(T) on a cluster": -4.7, "HSE06-D3(BJ)": -1.7, "rev-vdW-DF2": 1.5, "RPBE": 2.7, "ωB97M-V on a cluster": -4.8}, "spread_in_decades": 6.3}, {"celsius": 600, "log10_per_second": {"r²SCAN+rVV10": 4.6, "CCSD(T) on a cluster": 2.0, "HSE06-D3(BJ)": 3.8, "rev-vdW-DF2": 5.7, "RPBE": 6.4, "ωB97M-V on a cluster": 2.0}, "spread_in_decades": 3.7}]}]}, "notes": ["A separate search over sites and conformers found no product of this equation alone that lies more than 0.05 eV below this path's."], "states": {"about": "All of these are r²SCAN+rVV10's, unless a key names another method. An atom's number is its place in the cell, and a bonded neighbour is any atom within about 1.3 times the sum of the covalent radii, which at a saddle can be a mere contact. Energies count from the surface before the step, with any arriving gas far away. An imaginary wavenumber is from DFT's curvature along a direction that the optimiser's model gave, so its size is roughly a lower limit. A slab's gap and edges are those of the whole thin slab at its k-points, surface states and underside included, so they aren't the material's own. Where a molecule has no bound empty level, its LUMO is a state of its box. The dipole is the whole cell's, and is positive where its positive end is on top. Bader's charges are from VASP's smooth valence density, in basins that critic2 found, and in tests lay up to 0.23 e from those of our DFT code (about 6% of Si's, and 10% of H's). ", "in_order": [{"state": "the surface before the step", "is": "a minimum", "lengths_Å": {"Si81–O78": 1.6}, "bonded_neighbours_Å": {"O78": "Si81 1.60, Si54 1.62", "Si81": "O78 1.60, O85 1.60, Cl112 2.04, Cl111 2.04"}, "bader_charges_e": {"O78": -1.64, "Si81": 3.11}, "gap_eV": {"r²SCAN+rVV10": 6.6, "HSE06-D3(BJ)": 7.57}, "band_edges_from_the_vacuum_eV": {"r²SCAN+rVV10": {"highest_filled": -8.18, "lowest_empty": -1.59}, "HSE06-D3(BJ)": {"highest_filled": -8.99, "lowest_empty": -1.42}}, "dipole_e_Å": -0.18, "angles_deg": {"Si81–O78–Si54": 169}}, {"state": "the arriving gas", "is": "a molecule of Cl₂", "lengths_Å": {"Cl114–Cl115": 1.99}, "bonded_neighbours_Å": {"Cl114": "Cl115 1.99", "Cl115": "Cl114 1.99"}, "bader_charges_e": {"Cl114": 0.0, "Cl115": 0.0}, "homo_lumo_gap_eV": {"r²SCAN+rVV10": 3.5, "HSE06-D3(BJ)": 4.8}}, {"state": "the adsorbed complex", "is": "a minimum off the path, the lowest that was found with the gas whole, which may lie at another site", "energy_eV": -0.39, "lengths_Å": {"Cl114–Cl115": 2.01, "Cl115–O97": 2.63, "Cl114–H102": 2.41}, "bonded_neighbours_Å": {"O97": "H101 0.97, Si73 1.63", "H102": "O98 0.97", "Cl114": "Cl115 2.01", "Cl115": "Cl114 2.01"}, "bader_charges_e": {"O97": -1.48, "H102": 0.67, "Cl114": -0.07, "Cl115": 0.05, "sum over the atoms from the gas": -0.02}, "gap_eV": {"r²SCAN+rVV10": 3.64, "HSE06-D3(BJ)": 4.95}, "dipole_e_Å": -0.18}, {"state": "the path's start", "is": "a minimum", "energy_eV": -0.24, "lengths_Å": {"Si81–Cl114": 5.2, "O78–Cl115": 4.49, "Cl114–Cl115": 1.99, "Si81–O78": 1.6}}, {"state": "saddle 1", "is": "a saddle", "energy_eV": 2.45, "lengths_Å": {"Si81–Cl114": 3.49, "O78–Cl115": 2.05, "Cl114–Cl115": 2.17, "Si81–O78": 2.42}, "angles_deg": {"Cl115–Cl114–Si81": 37, "O78–Si81–Cl114": 89, "Cl114–Cl115–O78": 175, "Si81–O78–Cl115": 58}, "bonded_neighbours_Å": {"O78": "Si54 1.63, Cl115 2.05", "Si81": "O85 1.58, Cl111 2.00, Cl112 2.02, Cl115 2.17", "Cl114": "Cl115 2.17", "Cl115": "O78 2.05, Cl114 2.17, Si81 2.17"}, "bader_charges_e": {"O78": -1.29, "Si81": 2.99, "Cl114": -0.2, "Cl115": -0.08, "sum over the atoms from the gas": -0.28}, "gap_eV": {"r²SCAN+rVV10": 3.27, "HSE06-D3(BJ)": 4.46}, "dipole_e_Å": 0.0}, {"state": "intermediate 1", "is": "a minimum", "energy_eV": 2.37, "lengths_Å": {"Si81–Cl114": 3.19, "O78–Cl115": 1.89, "Cl114–Cl115": 2.29, "Si81–O78": 2.92}, "other_bonds_since_the_reactants": "Si81–Cl115 formed"}, {"state": "saddle 2", "is": "a saddle", "energy_eV": 2.48, "lengths_Å": {"Si81–Cl114": 2.6, "O78–Cl115": 1.78, "Cl114–Cl115": 2.37, "Si81–O78": 3.11}, "angles_deg": {"Cl115–Cl114–Si81": 52, "O78–Si81–Cl114": 92, "Cl114–Cl115–O78": 171, "Si81–O78–Cl115": 44}, "bonded_neighbours_Å": {"O78": "Si54 1.65, Cl115 1.78", "Si81": "O85 1.62, Cl112 2.01, Cl111 2.01, Cl115 2.20, Cl114 2.60", "Cl114": "Cl115 2.37, Si81 2.60", "Cl115": "O78 1.78, Si81 2.20, Cl114 2.37"}, "bader_charges_e": {"O78": -1.12, "Si81": 2.95, "Cl114": -0.45, "Cl115": 0.02, "sum over the atoms from the gas": -0.44}, "gap_eV": {"r²SCAN+rVV10": 3.91, "HSE06-D3(BJ)": 5.05}, "dipole_e_Å": -0.08}, {"state": "the path's end", "is": "a minimum", "energy_eV": 1.21, "lengths_Å": {"Si81–Cl114": 2.02, "O78–Cl115": 1.68, "Cl114–Cl115": 3.34, "Si81–O78": 3.85}, "bonded_neighbours_Å": {"O78": "Si54 1.67, Cl115 1.68", "Si81": "O85 1.62, Cl114 2.02, Cl112 2.02, Cl111 2.03", "Cl114": "Si81 2.02", "Cl115": "O78 1.68"}, "bader_charges_e": {"O78": -1.02, "Si81": 3.0, "Cl114": -0.72, "Cl115": 0.2, "sum over the atoms from the gas": -0.52}, "gap_eV": {"r²SCAN+rVV10": 3.92, "HSE06-D3(BJ)": 5.39}, "dipole_e_Å": 0.04}]}, "structures": {"about": "Positions in Å of the reacting groups and the atoms that hold them, with the vacuum along +z. The minima and saddles are r²SCAN+rVV10's. The slab is periodic in its plane, so two bonded atoms may be printed a cell apart.", "the path's start": "Si54 4.55 0.53 11.31; O78 5.68 0.69 12.46; Si81 6.87 0.59 13.53; O85 8.30 0.87 12.88; Cl111 6.52 1.99 14.97; Cl112 6.84 -1.22 14.47; Cl114 4.15 1.01 17.95; Cl115 3.59 -0.07 16.36", "saddle 1": "Si54 4.63 0.44 11.37; O78 5.76 0.64 12.51; Si81 7.55 0.63 14.15; O85 8.39 0.75 12.81; Cl111 6.82 2.33 14.93; Cl112 8.75 -0.25 15.51; Cl114 5.96 -2.01 15.78; Cl115 5.85 -0.72 14.04", "saddle 2": "Si54 4.59 0.44 11.30; O78 5.97 0.63 12.19; Si81 8.08 0.54 14.47; O85 8.53 0.72 12.93; Cl111 8.55 2.26 15.41; Cl112 8.99 -1.12 15.13; Cl114 6.26 0.13 16.29; Cl115 5.95 0.36 13.95", "the path's end": "Si54 4.60 0.46 11.32; O78 5.98 0.73 12.22; Si81 9.01 0.05 14.49; O85 8.78 0.45 12.94; Cl111 8.64 1.67 15.65; Cl112 10.91 -0.54 14.87; Cl114 7.81 -1.50 15.01; Cl115 5.72 0.84 13.88"}, "run_times": ["search for the lowest product with the learned potential PET-MAD and D3(BJ), 3 runs (113 to 115 atoms): 375 to 433 s each on 16 vCPUs (AMD EPYC, Intel Xeon).", "relaxations with the learned potential PET-MAD and D3(BJ) (113 atoms): 624 s on 8 vCPUs (AMD EPYC).", "search for the step's paths with the learned potential PET-MAD and D3(BJ) (115 atoms): 6,381 s on 16 vCPUs (AMD EPYC).", "starts for a second search with the learned potential PET-MAD and D3(BJ) (115 atoms): 588 s on 8 vCPUs (AMD EPYC).", "searches for saddles and their ends with a learned potential, and not DFT (115 atoms): 214 s on one shared H100.", "single points on a second search's paths with the learned potential PET-MAD and D3(BJ) (115 atoms): 101 s on 4 vCPUs (Intel Xeon).", "first guesses at the step's saddles with the learned potential PET-MAD and D3(BJ) (115 atoms): 436 s on 16 vCPUs (AMD EPYC).", "relaxations with a learned potential, and not DFT (115 atoms): 60 s on one shared H100.", "checks of the proposed structures with the learned potential PET-MAD and D3(BJ) (115 atoms): 29 s on 8 vCPUs (Intel Xeon).", "single points of a molecule or a capped cluster in HSE06-D3(BJ), ωB97M-V, r²SCAN+rVV10, in a triple-zeta basis, in PySCF, 6 runs (2 to 12 atoms): 11 to 100 s each on 8 vCPUs (AMD EPYC, Intel Xeon).", "CCSD(T) of a molecule or a capped cluster in a triple-zeta basis, with MP2 in a quadruple-zeta one, in PySCF, 2 runs (2 to 10 atoms): 8 to 83 s each on 8 vCPUs (AMD EPYC, Intel Xeon).", "CCSD(T) of a molecule or a capped cluster in a triple-zeta basis, with MP2 in a quadruple-zeta one, in PySCF, 4 runs (12 atoms): 274 to 464 s each on 16 vCPUs (AMD EPYC)."]}